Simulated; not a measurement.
{"formula": "SrCmVO4", "space_group": "Aem2", "property": "Bader charges", "method": {"name": "r²SCAN+U (U = 1 eV on V), with Bader's analysis of the density", "program": "our DFT code", "known_error": "In our tests on over 100 crystals, our DFT code's and VASP's mean charges of an element differed by 0.01 e in the median, and by about 0.3 e at most, in perchlorates, where our DFT code's match a calculation with all the electrons."}, "notes": ["Sites are numbered by element in the order of the structure's list, and are given only where an element's atoms differ by 0.05 e or more.", "A Bader charge is not an oxidation state: in a salt it's usually smaller, and in an alloy it also counts how the atoms share the space.", "Our own script averages the atoms' charges, and gives any maximum of the density on a bond between two like atoms of a non-metal or metalloid to those atoms.", "The values leave out spin–orbit coupling.", "The remaining notes are on the crystal's structure and ground state.", "Nearly all the compounds of Cm from which the hull is built are copies of like elements' compounds, so a missing competing phase is likelier than usual.", "In our tests on oxides, the gap in r²SCAN with a U missed measured ones by 0.5 eV on average, and was about as often too wide as too narrow.", "r²SCAN+U can choose the wrong magnetic order, or give one to a crystal that really has none."], "values": {"mean_charges_e": {"Sr": 1.58, "Cm": 2.05, "V": 1.92, "O": -1.38}, "charges_of_unlike_sites_e": {"O1": -1.36, "O2": -1.36, "O3": -1.43, "O4": -1.39}, "mean_basin_volumes_Å3": {"Sr": 15.8, "Cm": 17.5, "V": 7.5, "O": 13.0}}, "structure": {"cell": {"a": 5.581, "b": 5.412, "c": 12.285}, "sites": [["Sr", "4c", 0.24, 0.25, 0], ["Cm", "4c", 0.2714, 0.25, 0.286], ["V", "4c", 0.2506, 0.25, 0.643], ["O", "4a", 0, 0, 0.1667], ["O", "4b", 0.5, 0, 0.1356], ["O", "4c", 0.2154, 0.25, 0.4695], ["O", "4c", 0.3121, 0.25, 0.8091]], "relaxed_in": "r²SCAN+U (U = 1 eV on V)", "starting_structure": "a guess, made by putting other elements into another crystal's structure, with its cell estimated from like compounds, by learned potentials and a fit to DFT's volumes"}, "ground_state": {"method": "r²SCAN+U", "program": "our DFT code", "energy_above_hull_meV_per_atom": 0, "magnetic_order": "ferrimagnetic"}, "run_times": {"this_property": ["Our DFT code, r²SCAN+U single point with Bader charges (14 atoms, 240 k-points, spin-polarised): 49 s on 16 vCPUs (Intel Xeon)."]}}